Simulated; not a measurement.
{"formula": "V2P5O16", "space_group": "P2/c", "property": "magnetic moments under pressure", "method": {"name": "r²SCAN+U (U = 1 eV on V), from cells of slightly less and more volume with the shape and atoms relaxed, at 0 K", "program": "dft", "known_error": "In our tests of r²SCAN on three strongly magnetic metals, the net moment's fall with pressure was within 12% of the measured one in two of them, but three times too small in YFe₂, and in 29 crystals whose d ln m/d ln V was 1 or more, another meta-GGA found no magnetic order in half, and typically differed by a factor of two in the rest."}, "notes": ["The remaining notes are on the crystal's structure and ground state.", "r²SCAN+U can choose the wrong magnetic order, or give one to a crystal that really has none."], "caution": "The crystal's structure or ground state is in some doubt; see the notes after the results.", "structure": {"cell": {"a": 5.04, "b": 6.721, "c": 18.832, "beta": 89.97}, "sites": [["V", "4g", 0.2464, 0.1802, 0.4063], ["P", "2e", 0, 0.2664, 0.25], ["P", "4g", 0.2471, 0.1251, 0.5765], ["P", "4g", 0.2604, 0.4622, 0.1304], ["O", "4g", 0.0349, 0.0439, 0.9263], ["O", "4g", 0.0643, 0.3619, 0.0831], ["O", "4g", 0.1518, 0.1512, 0.3039], ["O", "4g", 0.2005, 0.4151, 0.212], ["O", "4g", 0.2232, 0.3066, 0.6321], ["O", "4g", 0.3379, 0.2109, 0.5066], ["O", "4g", 0.4379, 0.0173, 0.1114], ["O", "4g", 0.452, 0.4174, 0.383]], "relaxed_in": "r²SCAN+U (U = 1 eV on V)", "starting_structure": "a calculated one from the Materials Project"}, "values": {"log_moment_slope_with_log_volume": 0.14, "hydrostatic_bulk_modulus_GPa": 43.3}, "ground_state": {"method": "r²SCAN+U", "program": "dft", "energy_above_hull_meV_per_atom": 3, "magnetic_order": "ferromagnetic", "kind_of_order_is_decided_in_this_method": false}, "notes_on_the_results": {"notes": ["With 2% less and more volume (steps of 0.02 in ln V), and the shape and atoms relaxed, in the same magnetic order, the pressure changes by +0.88 and −0.85 GPa, which is a bulk modulus of 43.3 GPa. Each 1% of volume changes a by 0.33%, b by 0.35% and c by 0.32%, and the angles too.", "The integral of the spin density's size, which is 0.15 μB per atom, changes by −0.28% when squeezed and by +0.30% when stretched, so d ln m/d ln V is 0.14. The net moment doesn't change.", "The remaining notes are on the crystal's structure and ground state.", "The magnetic order is undecided, since the lowest states are too close to rank with confidence.", "The ground state's Fermi level lies about 0.9 eV above a gap of about 1.2 eV, with 6 electrons between them for every 46 atoms, and about 0.2 eV below a gap of about 0.7 eV, with 2 holes between them for every 46 atoms.", "The crystal comes out as a metal with its U, which suits insulators: a U favours moments, and an order of charges or orbitals that would open a gap can be missed."]}, "run_times": {"this_property": ["r²SCAN+U relaxation in a fixed cell, 7 runs (46 atoms, 140 k-points, spin-polarised): from 2.4 min (2 steps) to 6.2 min (7 steps) on 16 vCPUs, summing to 32 min."]}}